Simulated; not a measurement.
{"material": "amorphous La₃₈Zr₂₅Al₁₉Hf₁₈ oxynitride with 34% N", "family": "amorphous high-κ oxides", "design": {"base": "La", "second": "Zr", "second_percent": 25, "third": "Hf", "third_percent": 18, "fourth": "Al", "fourth_percent": 19, "nitrogen": 34}, "nominal_atomic_percent": {"Al": 7.71, "Hf": 7.3, "La": 15.41, "N": 20.21, "O": 39.23, "Zr": 10.14}, "method": "One cell of this glass, which learned potentials quenched from the melt and DFT then relaxed. One cell's values scatter about the glass's. Springs kept the hot anions from pairing. So fast a quench leaves more disorder than a real glass has, and the composition may really crystallise or unmix. VASP then calculated the cells in r²SCAN+rVV10 at one k-point, without spin. A cell counts as relaxed if no force is over 0.15 eV/Å. A learned potential proposes how the ions follow a strain or a field, and directions in which it slides are pinned. That can leave one cell's modulus a fifth too high. The moduli are Voigt's averages, an upper bound. Neighbours are counted within 1.32 times the cation's usual distance to its three nearest anions, and their means are over the cations. The mean bond length averages each kind of bond's median. The formation energy is from the elements' crystals and molecules, whose runs had their own cutoff and k-meshes, with no correction. The electrons' responses are plain r²SCAN's. The spectrum is of independent electrons on a finer mesh, with the empty bands raised by HSE06's shift. Tauc's line is fitted where α is 30,000 to 200,000 per cm, and no gap is given where it ends well below the cells' lowest transitions. The index is at 633 nm, from ε∞ in a finite field, with that spectrum's dispersion.", "check_against_measurements": {"summary": "Against measurements on dense films and bulk glasses of oxides and oxynitrides, this method's mean error, and its root-mean-square error in a change, were: density 1% low and 5% (45 cases); Young's modulus 18% low and 21% (29 cases); index 1% high and 3% (34 cases); dielectric constant κ 3% low and 37% (76 cases); Tauc gap 13% low and 23% (31 cases, and 1 with no value). Over amorphous materials of all sorts, they were 1% high and 2% for 50 bond lengths, and 1% high and 13% for 53 coordination numbers. No formation energy or thermal conductivity was compared.", "properties": {"density": {"bar": "met", "least_change_taken_as_resolved": "12%"}, "Young's modulus": {"bar": "missed, with an error in a change of 21% (23% among films), against a bar of 11% and 64% for predicting no change", "least_change_taken_as_resolved": "26%"}, "refractive index": {"bar": "missed, with an error in a change of 4.1% among films, against a bar of 3.5% and 19% for predicting no change", "least_change_taken_as_resolved": "7%"}, "dielectric constant κ": {"bar": "missed, with an error in a change of 37% (45% among films), against a bar of 15% and 90% for predicting no change", "least_change_taken_as_resolved": "57%"}, "Tauc gap": {"bar": "missed, with an error in a change of 23%, against a bar of 9% and 39% for predicting no change", "least_change_taken_as_resolved": "26%"}, "mean bond length": {"bar": "missed, with an error in a change of 2.7% among films, against a bar of 2% and 22% for predicting no change", "least_change_taken_as_resolved": "4%"}, "mean coordination number": {"bar": "missed, with an error in a change of 13% (15% among films), against a bar of 10% and 69% for predicting no change", "least_change_taken_as_resolved": "17%"}}}, "known_limit": "In the comparison with measurements, five of nine films with much La or Zr had a calculated κ of 1.6 to 1.8 times the measured one, though two of LaLuO₃ had a third too little. So a rise in κ that comes from adding either may not be real.", "atoms_in_the_cell": {"Al": 8, "Hf": 8, "La": 15, "N": 21, "O": 39, "Zr": 10}, "density_g_per_cm3": 5.987, "youngs_modulus_gpa": 95.217, "mean_coordination": 5.488, "mean_bond_length_angstrom": 2.243, "formation_energy_ev_per_atom": -2.844, "bulk_modulus_gpa": 88.529, "shear_modulus_gpa": 36.047, "failures": [], "structure_from_the_learned_potential": {"cubic_cell_side_angstrom": 11.564, "positions_angstrom": {"Al": [[2.973, 7.084, 5.526], [2.589, 10.122, 9.32], [9.432, 11.338, 10.667], [8.212, 8.517, 7.063], [10.975, 10.425, 2.254], [4.047, 2.6, 1.131], [0.522, 7.095, 3.277], [2.45, 0.308, 0.992]], "Hf": [[3.872, 1.048, 9.695], [9.824, 2.965, 10.034], [4.493, 8.348, 11.134], [3.742, 4.596, 10.189], [6.059, 6.0, 5.151], [5.731, 11.377, 0.933], [6.846, 5.307, 10.877], [9.042, 4.456, 1.118]], "La": [[2.196, 3.067, 3.848], [4.588, 9.995, 6.804], [8.342, 0.239, 7.252], [0.828, 1.381, 8.239], [0.909, 9.143, 0.114], [3.681, 6.248, 1.941], [9.256, 7.954, 1.254], [2.442, 9.738, 3.343], [5.107, 0.86, 4.328], [8.047, 4.111, 7.157], [9.959, 6.318, 9.317], [5.568, 6.864, 8.225], [11.49, 8.849, 6.77], [10.056, 3.108, 4.159], [7.757, 9.968, 4.185]], "N": [[8.521, 2.783, 2.298], [5.046, 6.408, 10.741], [6.857, 0.011, 2.596], [2.486, 11.376, 10.733], [6.903, 5.042, 1.363], [8.119, 3.511, 10.946], [9.781, 11.346, 3.376], [4.915, 1.56, 11.441], [10.817, 4.038, 11.481], [6.429, 11.192, 5.794], [6.077, 9.577, 11.562], [7.64, 4.792, 4.52], [3.166, 2.849, 9.008], [3.039, 8.333, 0.974], [0.431, 6.453, 7.847], [7.658, 0.523, 11.379], [9.97, 5.745, 2.49], [11.441, 8.574, 2.321], [3.925, 8.826, 9.237], [10.008, 10.612, 0.674], [8.694, 10.432, 9.288]], "O": [[11.334, 11.397, 7.104], [2.003, 5.82, 10.498], [7.954, 2.209, 8.574], [1.102, 11.021, 1.792], [3.517, 5.627, 8.358], [2.449, 1.976, 1.565], [1.166, 9.045, 9.194], [10.52, 1.079, 9.916], [5.639, 3.874, 9.911], [2.906, 11.409, 8.119], [4.702, 7.525, 5.661], [2.548, 5.386, 5.811], [0.54, 1.586, 4.323], [1.283, 3.387, 6.957], [9.564, 1.638, 5.84], [10.143, 4.048, 8.453], [1.333, 5.821, 2.161], [7.534, 7.24, 5.998], [11.246, 6.941, 4.901], [7.528, 5.758, 8.848], [9.598, 7.866, 7.827], [0.464, 4.303, 4.335], [9.893, 4.881, 5.894], [5.01, 5.328, 3.622], [9.096, 9.758, 6.101], [5.572, 4.872, 6.689], [8.613, 6.276, 11.334], [0.569, 10.064, 4.795], [3.662, 10.8, 4.924], [2.287, 7.428, 3.934], [4.93, 2.703, 2.651], [3.563, 4.223, 0.607], [5.728, 0.352, 9.034], [6.725, 8.968, 7.989], [8.243, 7.832, 3.35], [3.761, 2.59, 5.606], [2.389, 8.121, 6.821], [3.915, 11.27, 1.909], [11.209, 7.145, 11.26]], "Zr": [[6.799, 10.239, 9.716], [3.316, 3.851, 7.06], [11.023, 0.131, 5.048], [0.329, 5.129, 6.248], [0.55, 5.516, 0.348], [6.621, 3.904, 2.89], [2.046, 7.143, 8.692], [8.601, 0.71, 1.802], [9.21, 6.32, 4.287], [6.798, 2.082, 10.282]]}}, "structure_relaxed_by_dft": {"cubic_cell_side_angstrom": 11.551, "positions_angstrom": {"Al": [[2.967, 7.049, 5.509], [2.568, 10.119, 9.304], [9.444, 11.303, 10.683], [8.207, 8.494, 7.055], [10.97, 10.402, 2.296], [4.022, 2.593, 1.108], [0.488, 7.007, 3.271], [2.436, 0.301, 0.996]], "Hf": [[3.887, 1.033, 9.659], [9.801, 2.949, 10.036], [4.473, 8.354, 11.104], [3.73, 4.602, 10.153], [6.057, 5.968, 5.135], [5.732, 11.365, 0.932], [6.831, 5.319, 10.872], [9.047, 4.517, 1.118]], "La": [[2.18, 3.177, 3.802], [4.581, 9.981, 6.797], [8.315, 0.247, 7.236], [0.827, 1.392, 8.261], [0.874, 9.151, 0.094], [3.71, 6.211, 1.907], [9.255, 7.982, 1.268], [2.413, 9.665, 3.309], [5.025, 0.842, 4.292], [8.028, 4.094, 7.17], [9.96, 6.313, 9.317], [5.572, 6.854, 8.187], [11.482, 8.847, 6.761], [10.019, 3.128, 4.159], [7.755, 9.982, 4.186]], "N": [[8.504, 2.808, 2.28], [5.009, 6.403, 10.719], [6.861, 0.038, 2.592], [2.488, 11.354, 10.728], [6.857, 5.057, 1.368], [8.104, 3.539, 10.937], [9.773, 11.377, 3.383], [4.918, 1.542, 11.423], [10.788, 4.057, 11.472], [6.413, 11.226, 5.768], [6.086, 9.564, 11.534], [7.653, 4.76, 4.507], [3.186, 2.839, 8.981], [3.017, 8.304, 0.95], [0.43, 6.464, 7.849], [7.655, 0.498, 11.362], [10.01, 5.764, 2.51], [11.45, 8.552, 2.334], [3.886, 8.802, 9.207], [9.988, 10.56, 0.711], [8.746, 10.392, 9.291]], "O": [[11.343, 11.396, 7.09], [1.989, 5.804, 10.448], [8.0, 2.197, 8.602], [1.091, 11.002, 1.794], [3.523, 5.621, 8.325], [2.44, 1.961, 1.569], [1.143, 9.053, 9.162], [10.52, 1.07, 9.976], [5.635, 3.879, 9.918], [2.918, 11.401, 8.111], [4.699, 7.479, 5.69], [2.526, 5.359, 5.802], [0.556, 1.637, 4.309], [1.281, 3.366, 6.969], [9.542, 1.653, 5.859], [10.17, 4.044, 8.463], [1.361, 5.746, 2.17], [7.519, 7.215, 6.005], [11.227, 6.943, 4.922], [7.531, 5.782, 8.858], [9.597, 7.859, 7.815], [0.421, 4.351, 4.349], [9.857, 4.89, 5.924], [4.977, 5.311, 3.626], [9.064, 9.752, 6.098], [5.593, 4.838, 6.689], [8.608, 6.278, 11.366], [0.553, 10.084, 4.744], [3.681, 10.692, 4.884], [2.291, 7.371, 3.909], [4.904, 2.707, 2.624], [3.512, 4.203, 0.578], [5.75, 0.35, 9.004], [6.73, 8.981, 7.975], [8.209, 7.823, 3.363], [3.758, 2.601, 5.543], [2.366, 8.11, 6.777], [3.917, 11.255, 1.908], [11.201, 7.136, 11.268]], "Zr": [[6.851, 10.244, 9.715], [3.321, 3.836, 7.032], [11.045, 0.179, 5.046], [0.302, 5.099, 6.302], [0.581, 5.499, 0.345], [6.618, 3.866, 2.865], [2.061, 7.153, 8.68], [8.606, 0.717, 1.801], [9.204, 6.328, 4.314], [6.786, 2.105, 10.291]]}}, "run_times": ["melt and quench on the learned potential PET-MAD-S 1.6 (with VASP's single points, to correct its pressure), 6 runs (99 to 101 atoms): 7,372 to 10,157 s each on 4 vCPUs (AMD EPYC).", "r²SCAN+rVV10 relaxation in VASP, 6 runs (99 to 101 atoms): 615 to 2,028 s each on 16 vCPUs (AMD EPYC, Intel Xeon).", "r²SCAN response to a field in VASP, 4 runs (99 to 101 atoms): 3,178 to 3,756 s each on 16 vCPUs (AMD EPYC).", "r²SCAN+rVV10 force constants in VASP, 4 runs (99 to 101 atoms): 807 to 1,447 s each on 16 vCPUs (AMD EPYC, Intel Xeon).", "r²SCAN+rVV10 elastic constants in VASP, 6 runs (99 to 101 atoms): 1,488 to 4,738 s each on 16 vCPUs (AMD EPYC, Intel Xeon).", "HSE06 levels in VASP, 4 runs (99 to 101 atoms): 368 to 746 s each on 16 vCPUs (AMD EPYC, Intel Xeon).", "r²SCAN optical spectrum in VASP, 4 runs (99 to 101 atoms): 887 to 1,207 s each on 16 vCPUs (AMD EPYC, Intel Xeon)."]}